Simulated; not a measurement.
{"series": "The step along [1-11] between (110) terraces, on the (3 2 -1) faces of B2 crystals", "what_changes": "the crystal", "about": "These values are gathered from the members' own records, and the series may have further members that aren't given here. A pair of members is compared in the methods that have both. The methods disagree on it if two put it in opposite orders, each by more than any stated margin, and it's otherwise too close to tell if one is within that margin. Signs are counted likewise. A percentage is null where the mean size is within the margin. Agreement between methods doesn't show that they're right.", "quantities": [{"quantity": "the step's energy, in meV/Å", "methods_and_checks": ["Single points in VASP on PBEsol's structures, each stretched to the method's own bulk lattice, at 0 K and with no reconstruction. The slabs are about 18 Å thick, with 0.3 eV of smearing. The method missed our check against 13 measured step energies: r²SCAN+rVV10 was within 20% on Cu, Ag, Pt and Pb, but far off on TiN(111) and Nb(110). Its dipoles were 28% and 76% under two measured ones."], "members": [{"member": "NiAl", "r²SCAN+rVV10": 157.6, "PBEsol": 146.9, "RPBE": 122.3, "LDA": 151.3}, {"member": "RuAl", "note": "In r²SCAN+rVV10, spin lowers the thinner slab by 47 meV for each period of step, so that method's values, which are without spin, aren't of its lowest state. The other methods weren't tried with spin.", "r²SCAN+rVV10": 164.4, "PBEsol": 157.9, "RPBE": 136.9, "LDA": 161.4}], "agreement": {"margin": 3.0, "all methods": {"on_each_member's_sign": {"agree": 2, "disagree": 0}, "on_each_pair's_order": {"agree": 1, "disagree": 0}}, "PBEsol against r²SCAN+rVV10": {"on_each_member's_sign": {"agree": 2, "disagree": 0}, "on_each_pair's_order": {"agree": 1, "disagree": 0}, "mean_difference": -8.6, "mean_absolute_difference_as_percent_of_the_mean_size": 5.3, "mean_absolute_difference_in_changes_between_members_as_percent_of_their_mean_size": 61.8}, "RPBE against r²SCAN+rVV10": {"on_each_member's_sign": {"agree": 2, "disagree": 0}, "on_each_pair's_order": {"agree": 1, "disagree": 0}, "mean_difference": -31.4, "mean_absolute_difference_as_percent_of_the_mean_size": 19.5, "mean_absolute_difference_in_changes_between_members_as_percent_of_their_mean_size": 114.7}, "LDA against r²SCAN+rVV10": {"on_each_member's_sign": {"agree": 2, "disagree": 0}, "on_each_pair's_order": {"agree": 1, "disagree": 0}, "mean_difference": -4.65, "mean_absolute_difference_as_percent_of_the_mean_size": 2.9, "mean_absolute_difference_in_changes_between_members_as_percent_of_their_mean_size": 48.5}}}, {"quantity": "the step's dipole, in debye for each period", "methods_and_checks": ["Single points in VASP on PBEsol's structures, each stretched to the method's own bulk lattice, at 0 K and with no reconstruction. The slabs are about 18 Å thick, with 0.3 eV of smearing. The method missed our check against 13 measured step energies: r²SCAN+rVV10 was within 20% on Cu, Ag, Pt and Pb, but far off on TiN(111) and Nb(110). Its dipoles were 28% and 76% under two measured ones."], "members": [{"member": "NiAl", "r²SCAN+rVV10": 0.186, "PBEsol": 0.174, "RPBE": 0.159, "LDA": 0.167}, {"member": "RuAl", "note": "In r²SCAN+rVV10, spin lowers the thinner slab by 47 meV for each period of step, so that method's values, which are without spin, aren't of its lowest state. The other methods weren't tried with spin.", "PBEsol": 0.102, "RPBE": 0.092, "LDA": 0.101}], "agreement": {"margin": 0.02, "all methods": {"on_each_member's_sign": {"agree": 2, "disagree": 0}, "on_each_pair's_order": {"agree": 1, "disagree": 0}}, "RPBE against PBEsol": {"on_each_member's_sign": {"agree": 2, "disagree": 0}, "on_each_pair's_order": {"agree": 1, "disagree": 0}, "mean_difference": -0.0125, "mean_absolute_difference_as_percent_of_the_mean_size": 9.1, "mean_absolute_difference_in_changes_between_members_as_percent_of_their_mean_size": 6.9}, "LDA against PBEsol": {"on_each_member's_sign": {"agree": 2, "disagree": 0}, "on_each_pair's_order": {"agree": 1, "disagree": 0}, "mean_difference": -0.004, "mean_absolute_difference_as_percent_of_the_mean_size": 2.9, "mean_absolute_difference_in_changes_between_members_as_percent_of_their_mean_size": 8.3}}}]}